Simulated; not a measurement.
{"formula": "ErV2Al20", "space_group": "Fd-3m", "property": "plasma frequency and Fermi velocity", "method": {"name": "r²SCAN", "program": "Our DFT code and BoltzTraP2 26.3.1", "known_error": "In our tests on 28 metals, its plasma frequencies missed the measured ones by 13% in the median and were mostly too high, most of all in the magnets Fe and FeSn, at 1.7 and 2.6 times the measured."}, "notes": ["BoltzTraP2 interpolated the bands from 1330 irreducible k-points. The sums over the Fermi surface are at 300 K, without spin–orbit coupling. The plasma frequency is Drude's, unscreened. All electrons are taken to have one mean free path λ, which isn't calculated. Correlations that make electrons heavier are left out.", "The remaining notes are on the crystal's structure and ground state.", "Er is calculated as trivalent, with its 4f electrons held in the core, so their moment and levels are left out. Its PAW file is pslibrary's, regenerated with an added f projector that was set by agreement with VASP."], "structure": {"origin_choice": 2, "cell": {"a": 14.377}, "sites": [["Er", "8a", 0.125, 0.125, 0.125], ["V", "16d", 0.5, 0.5, 0.5], ["Al", "16c", 0, 0, 0], ["Al", "48f", 0.4867, 0.125, 0.125], ["Al", "96g", 0.059, 0.059, 0.3253]], "relaxed_in": "r²SCAN", "starting_structure": "a measured one from the Crystallography Open Database"}, "values": {"plasma_frequency_eV": 2.7, "rms_fermi_velocity_1e5_m_per_s": 3.76, "resistivity_times_mean_free_path_1e-16_ohm_m2": 28.4}, "ground_state": {"method": "r²SCAN", "program": "our DFT code", "energy_above_hull_meV_per_atom": 0, "magnetic_order_without_4f_moments": "none"}, "notes_on_the_results": {"notes": ["On their own k-mesh, these sums have 0.32 states per eV and atom at the Fermi level."]}, "run_times": {"this_property": ["Our DFT code, r²SCAN single point with band energies, 14 runs (46 atoms, 4×4×4 k-mesh): from 11 s (bands at 10 k-points) to 2.0 min (bands at 665 k-points) on 16 vCPUs (AMD EPYC), summing to 15 min.", "BoltzTraP2, band interpolation and Boltzmann transport, 7 runs (46 atoms, 14 bands): from 3 s (10 irreducible k-points) to 36 s (1,330 irreducible k-points) on 4 vCPUs (AMD EPYC), summing to 72 s.", "Together these used 4.0 vCPU-hours."]}}